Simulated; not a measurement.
{"formula": "Sn3Se", "space_group": "Pmm2", "property": "band gap", "method": {"name": "HSE06, without phonons or spin–orbit coupling, but for the values that name the coupling", "program": "dft", "known_error": "In our tests HSE06 closed several narrow gaps, of up to 0.3 eV, and an optical one of 0.75 eV. A zero can also be false where the real crystal has a lower symmetry."}, "notes": ["The calculation keeps the crystal's symmetry, so it could miss a gap that needs orbitals or charges to order, or atoms to pair."], "values": {"band_gap_eV": 0.0, "band_gap_with_spin_orbit_eV": 0.0}, "structure": {"cell": {"a": 4.231, "b": 6.03, "c": 4.282}, "sites": [["Sn", "1a", 0, 0, 0], ["Sn", "1b", 0, 0.5, 0.0594], ["Sn", "1c", 0.5, 0, 0.5052], ["Se", "1d", 0.5, 0.5, 0.4963]], "relaxed_in": "r²SCAN+rVV10", "starting_structure": "a calculated one from the Alexandria database"}, "ground_state": {"method": "r²SCAN+rVV10", "program": "dft", "energy_above_hull_meV_per_atom": 75, "band_gap_eV": 0.0, "band_gap_with_spin_orbit_eV": 0.0, "magnetic_order": "none"}, "notes_on_the_results": {"notes": ["When HSE06 is made self-consistent with spin–orbit coupling, there is still no gap."]}, "run_times": {"this_property": ["HSE06 single point with band energies (4 atoms, 245 k-points, bands at 10 k-points): 2.1 min on 16 vCPUs (AMD EPYC).", "r²SCAN+SOC single point with band energies (4 atoms, 240 k-points, with a search for the band edges over many further k-points): 19 s on 16 vCPUs (AMD EPYC).", "HSE06+SOC single point with band energies (4 atoms, 245 k-points, bands at 4 k-points): 7.8 min on 16 vCPUs (AMD EPYC).", "r²SCAN single point, 2 runs (4 atoms): 7 s (90 k-points) and 39 s (1,936 k-points) on 4 vCPUs (AMD EPYC).", "r²SCAN single point with band energies (4 atoms, 392 k-points, bands at 345 k-points): 22 s on 4 vCPUs (AMD EPYC).", "Together these used 2.8 vCPU-hours."]}}